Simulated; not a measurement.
{"formula": "Rb3PaU2S6", "space_group": "C2/m", "property": "plasma frequency and Fermi velocity", "method": {"name": "r²SCAN+rVV10", "program": "The DFT code and BoltzTraP2 26.3.1", "known_error": "In our tests on 28 metals, its plasma frequencies missed the measured ones by 13% in the median and were mostly too high, most of all in the magnets Fe and FeSn, at 1.7 and 2.6 times the measured."}, "notes": ["BoltzTraP2 interpolated the bands from 1938 irreducible k-points. The sums over the Fermi surface are at 300 K, without spin–orbit coupling. The plasma frequency is Drude's, unscreened. All electrons are taken to have one mean free path λ, which isn't calculated. Correlations that make electrons heavier are left out.", "In reality an actinide's 5f bands are much changed by spin–orbit coupling and by correlation, which are left out, so these figures are only a rough guide wherever those bands reach the Fermi level.", "These are the figures of the magnetic order that is given, and can change much with that order.", "The remaining notes are on the crystal's structure and ground state.", "Few compounds of Pa have been made, so a missing competing phase is likelier than usual.", "A partly filled 5f shell has several states in r²SCAN, and a calculation can end in one that is up to 0.1 eV per atom above the lowest, with another gap and another ranking of the magnetic orders.", "The ground state's moments on protactinium and uranium are the spins alone, without the orbital moments that spin–orbit coupling brings. The real moments on protactinium and uranium, and their order, may be quite different, or they may vanish.", "r²SCAN puts the filled 5f levels of protactinium and uranium too high and the empty ones too low, which can close a gap.", "r²SCAN+rVV10 can give a metal moments that are too large, or that the real one lacks, and can choose the wrong order."], "caution": "Some of these results are doubtful; see the notes after them.", "structure": {"cell": {"a": 7.033, "b": 12.183, "c": 8.089, "beta": 106.85}, "sites": [["Rb", "2a", 0, 0, 0], ["Rb", "4g", 0, 0.3319, 0], ["Pa", "2d", 0, 0.5, 0.5], ["U", "4h", 0, 0.1665, 0.5], ["S", "4i", 0.2395, 0, 0.7014], ["S", "8j", 0.2308, 0.3361, 0.7008]], "relaxed_in": "r²SCAN+rVV10", "starting_structure": "a calculated one from the Alexandria database"}, "values": {"plasma_frequency_eV": 1.04, "rms_fermi_velocity_1e5_m_per_s": 1.52, "resistivity_times_mean_free_path_1e-16_ohm_m2": 81.7, "lowest_plasma_frequency_eV": 0.13, "highest_plasma_frequency_eV": 1.27, "resistivity_times_mean_free_path_along_best_axis_1e-16_ohm_m2": 54.9, "resistivity_times_mean_free_path_along_worst_axis_1e-16_ohm_m2": null}, "ground_state": {"method": "r²SCAN+rVV10", "program": "dft", "energy_above_hull_meV_per_atom": 11, "magnetic_order": "antiferromagnetic"}, "notes_on_the_results": {"notes": ["The plasma frequency is 1.27 eV along b, 1.27 along a and 0.13 normal to the ab plane, with a root mean square of 1.04. On their own k-mesh, these sums have 0.49 states per eV and atom at the Fermi level.", "The resistivity times λ is 54.9 × 10⁻¹⁶ Ω m² along a, 55.1 along b and 2700 normal to the ab plane, with a harmonic mean of 81.7. A product of over 999 isn't given as a value, since it is only rough, and the k-mesh's noise can make it far too low.", "A plasma frequency under 0.2 eV may be mostly the k-mesh's noise.", "The remaining notes are on the crystal's structure and ground state.", "Spin–orbit coupling takes the ground state's density of states at the Fermi level from 0.43 to 0.29 per eV per atom."]}, "run_times": {"this_property": ["r²SCAN+rVV10 single point with band energies, 13 runs (24 atoms, 147 k-points, spin-polarised): from 4.9 min (bands at 485 k-points) to 20 min (bands at 267 k-points) on 16 vCPUs, summing to 2.0 h.", "BoltzTraP2, band interpolation and Boltzmann transport, 5 runs (24 atoms, 18 bands): from 3 s (44 irreducible k-points) to 18 s (1,938 irreducible k-points) on 4 vCPUs (Intel Xeon), summing to 32 s.", "Together these used 32 vCPU-hours."]}}